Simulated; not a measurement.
{"series": "Core levels after adsorption of SiMe2(NMe2)2 on hydroxylated HfO₂", "what_changes": "its form and face", "about": "These values are gathered from the members' own records, and the series may have further members that aren't given here. A pair of members is compared in the methods that have both. The methods disagree on it if two put it in opposite orders, each by more than any stated margin, and it's otherwise too close to tell if one is within that margin. Signs are counted likewise. A percentage is null where the mean size is within the margin. Agreement between methods doesn't show that they're right.", "quantities": [{"quantity": "Si 2p3/2 binding energy from the clean face's vacuum level, in eV", "methods_and_checks": ["Plane-wave PAW DFT in VASP 6.6.1, as the difference of total energies with and without a core hole, corrected on a surface for the hole's periodic images. Each functional takes the same structure, which r²SCAN+rVV10 in our DFT code relaxed, mostly from a learned potential's proposal. Each element's binding energies are tied to one measured line, so the functionals' agreement on their size shows little, and it's their changes between members that test them. The runs have a frozen core, and on our test molecules r²SCAN's 2p shifts of Al, Si, P and S were on average 6 to 7% larger than all-electron PySCF's, by up to 0.6 eV, and some metals' were off by as large a share or more. A small shift whose initial- and final-state parts nearly cancel can be off by a larger one. A member with unlike atoms of an element gives the sort that its note names. Unless the quantity names an element, that atom can be of another element from one member to the next, as the one that binds comes first. Outside metals each face has its own zero, its vacuum level, so a change of binding energy between faces includes that of their potentials, and spectra wouldn't show it as it stands. Members can differ in their site and coverage, and their own records have the known errors."], "members": [{"member": "hydroxylated monoclinic HfO₂(-111), with 2.3 terminal OH and 2.3 bridging OH per nm²", "note": "2p3/2 of Si in SiMe2(NMe2)2, bonded to 2 N and 2 C; its sort is unchecked against measurements", "r²SCAN": 106.26, "HSE06": 106.3, "PBEsol": 106.18}, {"member": "amorphous HfO₂ with 6.7 OH per nm²", "note": "2p3/2 of Si in SiMe2(NMe2)2, bonded to 2 N and 2 C; its sort is unchecked against measurements", "r²SCAN": 105.57, "HSE06": 105.62, "PBEsol": 105.46}], "agreement": {"margin": 0.1, "all methods": {"on_each_member's_sign": {"agree": 2, "disagree": 0}, "on_each_pair's_order": {"agree": 1, "disagree": 0}}, "HSE06 against r²SCAN": {"on_each_member's_sign": {"agree": 2, "disagree": 0}, "on_each_pair's_order": {"agree": 1, "disagree": 0}, "mean_difference": 0.045, "mean_absolute_difference_as_percent_of_the_mean_size": 0.0, "mean_absolute_difference_in_changes_between_members_as_percent_of_their_mean_size": 1.4}, "PBEsol against r²SCAN": {"on_each_member's_sign": {"agree": 2, "disagree": 0}, "on_each_pair's_order": {"agree": 1, "disagree": 0}, "mean_difference": -0.095, "mean_absolute_difference_as_percent_of_the_mean_size": 0.1, "mean_absolute_difference_in_changes_between_members_as_percent_of_their_mean_size": 4.3}}}, {"quantity": "shift from free SiMe2(NMe2)2's Si bonded to 2 N and 2 C, in eV", "methods_and_checks": ["Plane-wave PAW DFT in VASP 6.6.1, as the difference of total energies with and without a core hole, corrected on a surface for the hole's periodic images. Each functional takes the same structure, which r²SCAN+rVV10 in our DFT code relaxed, mostly from a learned potential's proposal. Each element's binding energies are tied to one measured line, so the functionals' agreement on their size shows little, and it's their changes between members that test them. The runs have a frozen core, and on our test molecules r²SCAN's 2p shifts of Al, Si, P and S were on average 6 to 7% larger than all-electron PySCF's, by up to 0.6 eV, and some metals' were off by as large a share or more. A small shift whose initial- and final-state parts nearly cancel can be off by a larger one. A member with unlike atoms of an element gives the sort that its note names. Unless the quantity names an element, that atom can be of another element from one member to the next, as the one that binds comes first. Outside metals each face has its own zero, its vacuum level, so a change of binding energy between faces includes that of their potentials, and spectra wouldn't show it as it stands. Members can differ in their site and coverage, and their own records have the known errors."], "members": [{"member": "hydroxylated monoclinic HfO₂(-111), with 2.3 terminal OH and 2.3 bridging OH per nm²", "note": "2p3/2 of Si in SiMe2(NMe2)2, bonded to 2 N and 2 C; counted from free SiMe2(NMe2)2's Si bonded to 2 N and 2 C; its sort is unchecked against measurements", "r²SCAN": 0.32, "HSE06": 0.33, "PBEsol": 0.28}, {"member": "amorphous HfO₂ with 6.7 OH per nm²", "note": "2p3/2 of Si in SiMe2(NMe2)2, bonded to 2 N and 2 C; counted from free SiMe2(NMe2)2's Si bonded to 2 N and 2 C; its sort is unchecked against measurements", "r²SCAN": -0.37, "HSE06": -0.35, "PBEsol": -0.44}], "agreement": {"margin": 0.1, "all methods": {"on_each_member's_sign": {"agree": 2, "disagree": 0}, "on_each_pair's_order": {"agree": 1, "disagree": 0}}, "HSE06 against r²SCAN": {"on_each_member's_sign": {"agree": 2, "disagree": 0}, "on_each_pair's_order": {"agree": 1, "disagree": 0}, "mean_difference": 0.015, "mean_absolute_difference_as_percent_of_the_mean_size": 4.3, "mean_absolute_difference_in_changes_between_members_as_percent_of_their_mean_size": 1.4}, "PBEsol against r²SCAN": {"on_each_member's_sign": {"agree": 2, "disagree": 0}, "on_each_pair's_order": {"agree": 1, "disagree": 0}, "mean_difference": -0.055, "mean_absolute_difference_as_percent_of_the_mean_size": 15.9, "mean_absolute_difference_in_changes_between_members_as_percent_of_their_mean_size": 4.3}}}, {"quantity": "N 1s binding energy from the clean face's vacuum level, in eV", "methods_and_checks": ["Plane-wave PAW DFT in VASP 6.6.1, as the difference of total energies with and without a core hole, corrected on a surface for the hole's periodic images. Each functional takes the same structure, which r²SCAN+rVV10 in our DFT code relaxed, mostly from a learned potential's proposal. Each element's binding energies are tied to one measured line, so the functionals' agreement on their size shows little, and it's their changes between members that test them. The runs have a frozen core, and on our test molecules r²SCAN's 2p shifts of Al, Si, P and S were on average 6 to 7% larger than all-electron PySCF's, by up to 0.6 eV, and some metals' were off by as large a share or more. A small shift whose initial- and final-state parts nearly cancel can be off by a larger one. A member with unlike atoms of an element gives the sort that its note names. Unless the quantity names an element, that atom can be of another element from one member to the next, as the one that binds comes first. Outside metals each face has its own zero, its vacuum level, so a change of binding energy between faces includes that of their potentials, and spectra wouldn't show it as it stands. Members can differ in their site and coverage, and their own records have the known errors."], "members": [{"member": "hydroxylated monoclinic HfO₂(-111), with 2.3 terminal OH and 2.3 bridging OH per nm²", "note": "1s of N in SiMe2(NMe2)2, bonded to 2 C and Si, and to Hf of the surface; its sort is unchecked against measurements", "r²SCAN": 404.07, "HSE06": 404.15, "PBEsol": 404.17}, {"member": "amorphous HfO₂ with 6.7 OH per nm²", "note": "1s of N in SiMe2(NMe2)2, bonded to 2 C and Si, and to Hf of the surface; its sort is unchecked against measurements", "r²SCAN": 403.31, "HSE06": 403.38, "PBEsol": 403.37}], "agreement": {"margin": 0.1, "all methods": {"on_each_member's_sign": {"agree": 2, "disagree": 0}, "on_each_pair's_order": {"agree": 1, "disagree": 0}}, "HSE06 against r²SCAN": {"on_each_member's_sign": {"agree": 2, "disagree": 0}, "on_each_pair's_order": {"agree": 1, "disagree": 0}, "mean_difference": 0.075, "mean_absolute_difference_as_percent_of_the_mean_size": 0.0, "mean_absolute_difference_in_changes_between_members_as_percent_of_their_mean_size": 1.3}, "PBEsol against r²SCAN": {"on_each_member's_sign": {"agree": 2, "disagree": 0}, "on_each_pair's_order": {"agree": 1, "disagree": 0}, "mean_difference": 0.08, "mean_absolute_difference_as_percent_of_the_mean_size": 0.0, "mean_absolute_difference_in_changes_between_members_as_percent_of_their_mean_size": 5.3}}}, {"quantity": "shift from free SiMe2(NMe2)2's N bonded to 2 C and Si, in eV", "methods_and_checks": ["Plane-wave PAW DFT in VASP 6.6.1, as the difference of total energies with and without a core hole, corrected on a surface for the hole's periodic images. Each functional takes the same structure, which r²SCAN+rVV10 in our DFT code relaxed, mostly from a learned potential's proposal. Each element's binding energies are tied to one measured line, so the functionals' agreement on their size shows little, and it's their changes between members that test them. The runs have a frozen core, and on our test molecules r²SCAN's 2p shifts of Al, Si, P and S were on average 6 to 7% larger than all-electron PySCF's, by up to 0.6 eV, and some metals' were off by as large a share or more. A small shift whose initial- and final-state parts nearly cancel can be off by a larger one. A member with unlike atoms of an element gives the sort that its note names. Unless the quantity names an element, that atom can be of another element from one member to the next, as the one that binds comes first. Outside metals each face has its own zero, its vacuum level, so a change of binding energy between faces includes that of their potentials, and spectra wouldn't show it as it stands. Members can differ in their site and coverage, and their own records have the known errors."], "members": [{"member": "hydroxylated monoclinic HfO₂(-111), with 2.3 terminal OH and 2.3 bridging OH per nm²", "note": "1s of N in SiMe2(NMe2)2, bonded to 2 C and Si, and to Hf of the surface; counted from free SiMe2(NMe2)2's N bonded to 2 C and Si; its sort is unchecked against measurements", "r²SCAN": 0.42, "HSE06": 0.47, "PBEsol": 0.36}, {"member": "amorphous HfO₂ with 6.7 OH per nm²", "note": "1s of N in SiMe2(NMe2)2, bonded to 2 C and Si, and to Hf of the surface; counted from free SiMe2(NMe2)2's N bonded to 2 C and Si; its sort is unchecked against measurements", "r²SCAN": -0.34, "HSE06": -0.3, "PBEsol": -0.44}], "agreement": {"margin": 0.1, "all methods": {"on_each_member's_sign": {"agree": 2, "disagree": 0}, "on_each_pair's_order": {"agree": 1, "disagree": 0}}, "HSE06 against r²SCAN": {"on_each_member's_sign": {"agree": 2, "disagree": 0}, "on_each_pair's_order": {"agree": 1, "disagree": 0}, "mean_difference": 0.045, "mean_absolute_difference_as_percent_of_the_mean_size": 11.8, "mean_absolute_difference_in_changes_between_members_as_percent_of_their_mean_size": 1.3}, "PBEsol against r²SCAN": {"on_each_member's_sign": {"agree": 2, "disagree": 0}, "on_each_pair's_order": {"agree": 1, "disagree": 0}, "mean_difference": -0.08, "mean_absolute_difference_as_percent_of_the_mean_size": 21.1, "mean_absolute_difference_in_changes_between_members_as_percent_of_their_mean_size": 5.3}}}, {"quantity": "C 1s binding energy from the clean face's vacuum level, in eV", "methods_and_checks": ["Plane-wave PAW DFT in VASP 6.6.1, as the difference of total energies with and without a core hole, corrected on a surface for the hole's periodic images. Each functional takes the same structure, which r²SCAN+rVV10 in our DFT code relaxed, mostly from a learned potential's proposal. Each element's binding energies are tied to one measured line, so the functionals' agreement on their size shows little, and it's their changes between members that test them. The runs have a frozen core, and on our test molecules r²SCAN's 2p shifts of Al, Si, P and S were on average 6 to 7% larger than all-electron PySCF's, by up to 0.6 eV, and some metals' were off by as large a share or more. A small shift whose initial- and final-state parts nearly cancel can be off by a larger one. A member with unlike atoms of an element gives the sort that its note names. Unless the quantity names an element, that atom can be of another element from one member to the next, as the one that binds comes first. Outside metals each face has its own zero, its vacuum level, so a change of binding energy between faces includes that of their potentials, and spectra wouldn't show it as it stands. Members can differ in their site and coverage, and their own records have the known errors."], "members": [{"member": "hydroxylated monoclinic HfO₂(-111), with 2.3 terminal OH and 2.3 bridging OH per nm²", "note": "1s of C in SiMe2(NMe2)2, bonded to 3 H and N; its sort is unchecked against measurements", "r²SCAN": 290.55, "HSE06": 290.59, "PBEsol": 290.48}, {"member": "amorphous HfO₂ with 6.7 OH per nm²", "note": "1s of C in SiMe2(NMe2)2, bonded to 3 H and N; its sort is unchecked against measurements", "r²SCAN": 289.93, "HSE06": 289.97, "PBEsol": 289.82}], "agreement": {"margin": 0.1, "all methods": {"on_each_member's_sign": {"agree": 2, "disagree": 0}, "on_each_pair's_order": {"agree": 1, "disagree": 0}}, "HSE06 against r²SCAN": {"on_each_member's_sign": {"agree": 2, "disagree": 0}, "on_each_pair's_order": {"agree": 1, "disagree": 0}, "mean_difference": 0.04, "mean_absolute_difference_as_percent_of_the_mean_size": 0.0, "mean_absolute_difference_in_changes_between_members_as_percent_of_their_mean_size": 0.0}, "PBEsol against r²SCAN": {"on_each_member's_sign": {"agree": 2, "disagree": 0}, "on_each_pair's_order": {"agree": 1, "disagree": 0}, "mean_difference": -0.09, "mean_absolute_difference_as_percent_of_the_mean_size": 0.0, "mean_absolute_difference_in_changes_between_members_as_percent_of_their_mean_size": 6.5}}}, {"quantity": "shift from free SiMe2(NMe2)2's C bonded to 3 H and N, in eV", "methods_and_checks": ["Plane-wave PAW DFT in VASP 6.6.1, as the difference of total energies with and without a core hole, corrected on a surface for the hole's periodic images. Each functional takes the same structure, which r²SCAN+rVV10 in our DFT code relaxed, mostly from a learned potential's proposal. Each element's binding energies are tied to one measured line, so the functionals' agreement on their size shows little, and it's their changes between members that test them. The runs have a frozen core, and on our test molecules r²SCAN's 2p shifts of Al, Si, P and S were on average 6 to 7% larger than all-electron PySCF's, by up to 0.6 eV, and some metals' were off by as large a share or more. A small shift whose initial- and final-state parts nearly cancel can be off by a larger one. A member with unlike atoms of an element gives the sort that its note names. Unless the quantity names an element, that atom can be of another element from one member to the next, as the one that binds comes first. Outside metals each face has its own zero, its vacuum level, so a change of binding energy between faces includes that of their potentials, and spectra wouldn't show it as it stands. Members can differ in their site and coverage, and their own records have the known errors."], "members": [{"member": "hydroxylated monoclinic HfO₂(-111), with 2.3 terminal OH and 2.3 bridging OH per nm²", "note": "1s of C in SiMe2(NMe2)2, bonded to 3 H and N; counted from free SiMe2(NMe2)2's C bonded to 3 H and N; its sort is unchecked against measurements", "r²SCAN": -0.49, "HSE06": -0.46, "PBEsol": -0.53}, {"member": "amorphous HfO₂ with 6.7 OH per nm²", "note": "1s of C in SiMe2(NMe2)2, bonded to 3 H and N; counted from free SiMe2(NMe2)2's C bonded to 3 H and N; its sort is unchecked against measurements", "r²SCAN": -1.11, "HSE06": -1.08, "PBEsol": -1.19}], "agreement": {"margin": 0.1, "all methods": {"on_each_member's_sign": {"agree": 2, "disagree": 0}, "on_each_pair's_order": {"agree": 1, "disagree": 0}}, "HSE06 against r²SCAN": {"on_each_member's_sign": {"agree": 2, "disagree": 0}, "on_each_pair's_order": {"agree": 1, "disagree": 0}, "mean_difference": 0.03, "mean_absolute_difference_as_percent_of_the_mean_size": 3.8, "mean_absolute_difference_in_changes_between_members_as_percent_of_their_mean_size": 0.0}, "PBEsol against r²SCAN": {"on_each_member's_sign": {"agree": 2, "disagree": 0}, "on_each_pair's_order": {"agree": 1, "disagree": 0}, "mean_difference": -0.06, "mean_absolute_difference_as_percent_of_the_mean_size": 7.5, "mean_absolute_difference_in_changes_between_members_as_percent_of_their_mean_size": 6.5}}}, {"quantity": "shift from free SiMe2(NMe2)2's C bonded to 3 H and Si, in eV", "methods_and_checks": ["Plane-wave PAW DFT in VASP 6.6.1, as the difference of total energies with and without a core hole, corrected on a surface for the hole's periodic images. Each functional takes the same structure, which r²SCAN+rVV10 in our DFT code relaxed, mostly from a learned potential's proposal. Each element's binding energies are tied to one measured line, so the functionals' agreement on their size shows little, and it's their changes between members that test them. The runs have a frozen core, and on our test molecules r²SCAN's 2p shifts of Al, Si, P and S were on average 6 to 7% larger than all-electron PySCF's, by up to 0.6 eV, and some metals' were off by as large a share or more. A small shift whose initial- and final-state parts nearly cancel can be off by a larger one. A member with unlike atoms of an element gives the sort that its note names. Unless the quantity names an element, that atom can be of another element from one member to the next, as the one that binds comes first. Outside metals each face has its own zero, its vacuum level, so a change of binding energy between faces includes that of their potentials, and spectra wouldn't show it as it stands. Members can differ in their site and coverage, and their own records have the known errors."], "members": [{"member": "hydroxylated monoclinic HfO₂(-111), with 2.3 terminal OH and 2.3 bridging OH per nm²", "note": "1s of C in SiMe2(NMe2)2, bonded to 3 H and Si; counted from free SiMe2(NMe2)2's C bonded to 3 H and Si; its sort is unchecked against measurements", "r²SCAN": -0.15, "HSE06": -0.13, "PBEsol": -0.19}, {"member": "amorphous HfO₂ with 6.7 OH per nm²", "note": "1s of C in SiMe2(NMe2)2, bonded to 3 H and Si; counted from free SiMe2(NMe2)2's C bonded to 3 H and Si; its sort is unchecked against measurements", "r²SCAN": -0.92, "HSE06": -0.9, "PBEsol": -0.99}], "agreement": {"margin": 0.1, "all methods": {"on_each_member's_sign": {"agree": 2, "disagree": 0}, "on_each_pair's_order": {"agree": 1, "disagree": 0}}, "HSE06 against r²SCAN": {"on_each_member's_sign": {"agree": 2, "disagree": 0}, "on_each_pair's_order": {"agree": 1, "disagree": 0}, "mean_difference": 0.02, "mean_absolute_difference_as_percent_of_the_mean_size": 3.7, "mean_absolute_difference_in_changes_between_members_as_percent_of_their_mean_size": 0.0}, "PBEsol against r²SCAN": {"on_each_member's_sign": {"agree": 2, "disagree": 0}, "on_each_pair's_order": {"agree": 1, "disagree": 0}, "mean_difference": -0.055, "mean_absolute_difference_as_percent_of_the_mean_size": 10.3, "mean_absolute_difference_in_changes_between_members_as_percent_of_their_mean_size": 3.9}}}, {"quantity": "shift from the substrate's own line, of a surface atom that the species has changed, in eV", "methods_and_checks": ["Plane-wave PAW DFT in VASP 6.6.1, as the difference of total energies with and without a core hole, corrected on a surface for the hole's periodic images. Each functional takes the same structure, which r²SCAN+rVV10 in our DFT code relaxed, mostly from a learned potential's proposal. Each element's binding energies are tied to one measured line, so the functionals' agreement on their size shows little, and it's their changes between members that test them. The runs have a frozen core, and on our test molecules r²SCAN's 2p shifts of Al, Si, P and S were on average 6 to 7% larger than all-electron PySCF's, by up to 0.6 eV, and some metals' were off by as large a share or more. A small shift whose initial- and final-state parts nearly cancel can be off by a larger one. A member with unlike atoms of an element gives the sort that its note names. Unless the quantity names an element, that atom can be of another element from one member to the next, as the one that binds comes first. Outside metals each face has its own zero, its vacuum level, so a change of binding energy between faces includes that of their potentials, and spectra wouldn't show it as it stands. Members can differ in their site and coverage, and their own records have the known errors."], "members": [{"member": "hydroxylated monoclinic HfO₂(-111), with 2.3 terminal OH and 2.3 bridging OH per nm²", "note": "4f7/2 of surface Hf bonded to 6 O, and to N of the species; its sort is unchecked against measurements", "r²SCAN": 0.24, "HSE06": 0.27, "PBEsol": 0.21}, {"member": "amorphous HfO₂ with 6.7 OH per nm²", "note": "4f7/2 of surface Hf bonded to 6 O, and to N of the species; its sort is unchecked against measurements", "r²SCAN": 0.27, "HSE06": 0.3, "PBEsol": 0.23}], "agreement": {"margin": 0.1, "all methods": {"on_each_member's_sign": {"agree": 2, "disagree": 0}, "on_each_pair's_order": {"agree": 0, "disagree": 0, "too_close_to_tell": 1}}, "HSE06 against r²SCAN": {"on_each_member's_sign": {"agree": 2, "disagree": 0}, "on_each_pair's_order": {"agree": 0, "disagree": 0, "too_close_to_tell": 1}, "mean_difference": 0.03, "mean_absolute_difference_as_percent_of_the_mean_size": 11.8, "mean_absolute_difference_in_changes_between_members_as_percent_of_their_mean_size": null}, "PBEsol against r²SCAN": {"on_each_member's_sign": {"agree": 2, "disagree": 0}, "on_each_pair's_order": {"agree": 0, "disagree": 0, "too_close_to_tell": 1}, "mean_difference": -0.035, "mean_absolute_difference_as_percent_of_the_mean_size": 13.7, "mean_absolute_difference_in_changes_between_members_as_percent_of_their_mean_size": null}}}]}